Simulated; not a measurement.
{"formula": "LiRhGeO4", "space_group": "Imma", "property": "elastic stiffness", "method": {"name": "r²SCAN, from the stresses under strains of about 1% with the atoms relaxed, at 0 K", "program": "dft", "known_error": "In our tests of r²SCAN on semiconductors and insulators without moments, the bulk modulus was typically 6% from the measured one (167 crystals), and the shear modulus 4%, mostly too high (57)."}, "notes": ["The constants are the independent ones, in Voigt's notation, with x along a and y in the plane of a and b.", "The first three moduli are a polycrystal's, as Hill's means of Reuss's and Voigt's bounds, and they give the sound speeds and the Debye temperature. The hydrostatic bulk modulus is a single crystal's, in the limit of zero pressure. The minimum conductivity is Cahill's estimate of what vibrations alone would carry in the same solid fully disordered, at high temperature, and isn't the crystal's.", "An elastically stable crystal can still have unstable vibrations.", "The remaining notes are on the crystal's structure and ground state.", "In our tests on compounds of Rh, Ir, Pd, Pt or Au with oxygen or a halogen, the gap in r²SCAN was typically 30 to 50% narrower than HSE06's, which may itself be too wide."], "values": {"bulk_modulus_GPa": 147, "shear_modulus_GPa": 82.0, "young_modulus_GPa": 208, "poisson_ratio": 0.27, "elastically_stable": true, "elastic_constants_GPa": {"C11": 290, "C12": 74.4, "C13": 96.0, "C22": 226, "C23": 118, "C33": 238, "C44": 103, "C55": 108, "C66": 60.4}, "density_g_per_cm3": 5.63, "hydrostatic_bulk_modulus_GPa": 147, "bulk_modulus_bounds_GPa": [147, 148], "shear_modulus_bounds_GPa": [78.8, 85.2], "universal_anisotropy_index": 0.41, "bulk_over_shear_modulus": 1.8, "young_moduli_along_x_y_z_GPa": [247, 165, 164], "linear_compressibilities_along_x_y_z_per_TPa": [2.08, 2.68, 2.04], "longitudinal_sound_speed_km_per_s": 6.75, "transverse_sound_speed_km_per_s": 3.82, "mean_sound_speed_km_per_s": 4.24, "debye_temperature_K": 579, "minimum_lattice_thermal_conductivity_W_per_m_K": 1.7}, "measured": ["Measured on LiRhGeO4 (spinel): density 5.55 g/cm³ (X-ray density)."], "structure": {"cell": {"a": 5.756, "b": 6.047, "c": 8.353}, "sites": [["Li", "4e", 0, 0.25, 0.6229], ["Rh", "4a", 0, 0, 0], ["Ge", "4c", 0.25, 0.25, 0.25], ["O", "8h", 0, 0.0354, 0.2441], ["O", "8i", 0.2343, 0.25, 0.0254]], "relaxed_in": "r²SCAN", "starting_structure": "a calculated one from the Materials Project"}, "ground_state": {"method": "r²SCAN", "program": "dft", "energy_above_hull_meV_per_atom": 0, "magnetic_order": "none"}, "run_times": {"this_property": ["r²SCAN relaxation in a fixed cell for the elastic constants, 7 runs (14 atoms, 5×5×5 k-mesh): from 9 s (4 steps) to 13 s (1 step) on 16 vCPUs (Intel Xeon), summing to 77 s."]}}